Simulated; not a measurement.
{"film": "amorphous In–Ga–Zn oxide (In:Ga:Zn = 10:1:1)", "defect": "one H in an oxygen vacancy", "method": "Plane-wave PAW DFT in VASP 6.6.1, with the potentials In_d, Ga_d_GW, Zn, O and H, at 450 eV, in a periodic amorphous cell of about 72 metal atoms, made self-consistent at the one k-point (¼, ¼, ¼). Each run begins with a rough one in PBEsol, which in a charged cell gives a BRMIX warning, as it starts from neutral atoms. Every run is a single point at a structure that r²SCAN relaxed in our DFT code, in a cell that a learned potential had quenched. A defect's structure is a minimum from a search about one site. It needn't be the lowest there, nor its charge the stable one. The cell has one defect for about 100 O, and a uniform background cancels any charge. Its O are matched to the perfect film's by the least movement, which also names any vacant site, and a distance from the defect is from the nearest of that site and its H. r²SCAN and LAK are meta-GGAs, and HSE06 is a screened hybrid. A quadrupole coupling, as NMR sees it, is C_Q = eQV_zz/h, where V_zz is the largest principal value in size of the electric field gradient at the nucleus, with the atoms at rest and no spin. η is that tensor's asymmetry, from 0 to 1, and near 1 the sign of C_Q means little. Q is 2.85783 for ²H, −25.58 for ¹⁷O, 772 for ¹¹⁵In, 107 for ⁷¹Ga and 122 for ⁶⁷Zn, in mb (Pyykkö, Mol. Phys. 116, 1328, 2018), the last good to 8%. The cores are frozen, so their polarisation is left out. The atoms described are any H, any hydroxyl's O, the nearest metal to any H on metal and, where electrons are trapped, the nearby metal or pair of metals whose spheres gain most s electrons in r²SCAN. Beside an H, those must also match the metals that hold the electrons in our DFT code. If that leaves no O or no metal, the most changed one is added, which is that within 4 Å whose 1s level the defect moves most, up or down. In, Ga and Zn count as bonded to O within 2.65, 2.35 and 2.5 Å, and to H within 2.45, 2.2 and 2.25, and H to O within 1.3.", "film's_making": "The film is modelled by 7 cubic, periodic and stoichiometric cells of 177 atoms, with no surface and no hydrogen of their own. A learned potential cooled each from a melt, at 30 K/ps from 1,900 to 700 K, at no pressure. Most compositions were cooled more slowly, but those like this one then tend to crystallise. 1 more of this film's cells was dropped for beginning to crystallise. r²SCAN relaxed the cells to zero pressure, though a cube keeps a shear stress of about 1 GPa, and aged them: it put a vacancy (neutral, and +2) or a proton at each O, or a hydride beside each metal atom, relaxed, undid that and relaxed again, and kept any form that was over 0.04 eV lower with no O–O or metal–metal bond. A wider search can still find lower ones. A sputtered or ALD film isn't made so, and its structure may differ.", "known_errors": "Against PySCF's r²SCAN with all electrons in 11 small molecules, the gradients at In, Ga and Zn were on average 10 to 12% too small with the usual potentials, and 2 to 4% with semicore ones, which free the next s and p shells. With either they were about 4% too small at O, and 3% too large at H. In four cells of amorphous InGaZnO₄, semicore potentials raised In's by 10%, Ga's by 9% and Zn's by 4%. No value here is corrected for that. In five defects' cells with the usual potentials, a cutoff of 600 eV or four k-points moved an element's in r²SCAN by under 1% on average. No larger cell was tried, and no second code has repeated a film.", "lab_check": "Against seven measured couplings of Zn, Ga and O in crystalline oxides and hydroxides, r²SCAN's median miss was 20%, which misses our bar of 15%, LAK's 20% and HSE06's 18%. r²SCAN's were 20 to 26% too small at three Ga, 43% at the one Zn, and up to 17% too large at three O. With semicore potentials, which we tried afterwards, its median miss was 18%. We found none at In or H, or in a film.", "series": "Quadrupole couplings: single H atoms in oxygen vacancies in amorphous In–Ga–Zn oxide (In:Ga:Zn = 10:1:1)", "cell": {"name": "cell 1, site 161", "atoms_with_no_defect": "In60 Ga6 Zn6 O105", "side_Å": 13.34, "film's_density_g/cm³": 6.57}, "charge": "−1", "hydrogen_is": "H on metal", "metals_about_the_vacant_site_in_the_perfect_film": "In3", "atoms_within_4_Å_of_the_defect_or_described_below,_by_their_numbers_in_this_cell,_xyz_in_Å": "the vacant site: 0.42 -0.15 -0.13; H 176: 0.00 0.00 0.00; In 4: -1.33 0.80 -0.95; In 29: 0.60 0.89 1.66; In 27: 0.99 -2.29 -0.53; O 111: 2.22 1.29 0.29; In 7: 2.97 -0.49 -0.71; O 169: -2.57 -0.01 0.64; O 78: -0.25 -0.66 2.75; O 175: -0.52 2.76 -0.56; O 126: -0.70 -2.83 0.78; O 106: -1.01 2.06 2.28; O 114: -0.59 -2.62 -1.96; O 102: 2.48 -0.37 -2.73; In 21: -1.97 -1.72 2.08; O 110: -0.76 1.45 -2.92; O 174: -2.66 -0.41 -2.09; In 6: 1.70 3.36 -0.72; In 32: 1.14 0.99 -3.72; O 122: 1.88 2.14 2.72; O 135: 1.98 2.57 -2.58; In 55: -2.99 1.42 2.25", "about_this_form": ["In r²SCAN this form's highest filled level lies over the conduction edge or within 0.3 eV of it, so in a larger cell the band may take its electrons.", "Its H is bonded as at charge +1, and metals nearby trap the two further electrons. Except in Ga-rich films with no In, such forms nearly always lie over their site's form at +1 in HSE06, even with the Fermi level at the conduction edge."], "nuclei": [{"nucleus": "²H of atom 176", "is": "an H on metal", "neighbours_(and_how_many_O_each_metal_has)": "In at 1.82 Å (4 O), In at 1.98 Å (4 O); nearest O at 2.58 and 2.65 Å", "C_Q_MHz": {"r²SCAN": 0.049, "LAK": 0.05, "HSE06": 0.05}, "η": {"r²SCAN": 0.56, "LAK": 0.56, "HSE06": 0.56}}, {"nucleus": "¹⁷O of atom 111", "is": "the most changed O within 4 Å", "neighbours_(and_how_many_O_each_metal_has)": "Ga at 1.93 Å (5 O), In at 2.16 Å (4 O), In at 2.17 Å (3 O), In at 2.36 Å (6 O)", "from_the_defect_Å": 2.34, "in_the_perfect_film": "Ga at 1.84 Å (4 O), In at 2.08 Å (5 O), In at 2.13 Å (5 O)", "moved_from_there_Å": 1.29, "in_the_perfect_film_in_r²SCAN": {"C_Q_MHz": 3.3, "η": 0.62}, "C_Q_MHz": {"r²SCAN": -0.68, "LAK": -0.58, "HSE06": -0.73}, "η": {"r²SCAN": 0.46, "LAK": 0.77, "HSE06": 0.34}}, {"nucleus": "¹¹⁵In of atom 4", "is": "the nearest metal to an H on metal", "neighbours": "O at 2.13, 2.15, 2.16 and 2.17 Å; H at 1.82 Å; nearest metal In at 3.17 Å", "from_the_defect_Å": 1.82, "in_the_perfect_film": "O at 2.06, 2.16, 2.17, 2.17 and 2.18 Å; nearest metal In at 3.22 Å", "moved_from_there_Å": 0.11, "in_the_perfect_film_in_r²SCAN": {"C_Q_MHz": 207, "η": 0.2}, "C_Q_MHz": {"r²SCAN": 303, "LAK": 297, "HSE06": 320}, "η": {"r²SCAN": 0.12, "LAK": 0.13, "HSE06": 0.12}}, {"nucleus": "¹¹⁵In of atom 27", "is": "a metal with a share of the trapped electrons", "neighbours": "O at 2.14, 2.16, 2.21 and 2.36 Å; nearest metal In at 2.69 Å", "from_the_defect_Å": 2.25, "in_the_perfect_film": "O at 2.09, 2.10, 2.13, 2.25, 2.31 and 2.42 Å; nearest metal In at 3.28 Å", "moved_from_there_Å": 0.31, "s_electrons_gained_in_r²SCAN": 0.17, "in_the_perfect_film_in_r²SCAN": {"C_Q_MHz": 115, "η": 0.6}, "C_Q_MHz": {"r²SCAN": -250, "LAK": -267, "HSE06": -271}, "η": {"r²SCAN": 0.94, "LAK": 0.88, "HSE06": 0.91}}, {"nucleus": "¹¹⁵In of atom 7", "is": "a metal with a share of the trapped electrons", "neighbours": "O at 2.08, 2.11 and 2.17 Å; nearest metal In at 2.69 Å", "from_the_defect_Å": 2.64, "in_the_perfect_film": "O at 2.08, 2.13, 2.19, 2.20 and 2.21 Å; nearest metal In at 3.10 Å", "moved_from_there_Å": 0.74, "s_electrons_gained_in_r²SCAN": 0.14, "in_the_perfect_film_in_r²SCAN": {"C_Q_MHz": -201, "η": 0.74}, "C_Q_MHz": {"r²SCAN": 95, "LAK": 95, "HSE06": 102}, "η": {"r²SCAN": 0.33, "LAK": 0.55, "HSE06": 0.46}}], "other_atoms_within_4_Å": {"columns": "the atom (and its neighbours), its distance from the defect in Å, C_Q in MHz in the perfect film in r²SCAN, the same here in r²SCAN, LAK and HSE06, and η here in r²SCAN", "rows": ["In 29 (4 O and 1 H, was 5 O) 1.98 253 241 236 253 0.73", "O 169 (In4) 2.65 1.83 1.93 1.71 2.09 0.51", "O 78 (In2Ga) 2.83 4.94 5.53 5.23 5.73 0.47", "O 175 (In4) 2.87 1.70 1.52 1.44 1.60 0.40", "O 126 (In4) 3.02 2.37 1.98 1.84 2.13 0.64", "O 106 (In3) 3.23 4.36 3.76 3.52 3.94 0.57", "O 114 (In4) 3.24 -2.72 -2.73 -2.51 -2.87 0.11", "O 102 (In3, was In4) 3.33 2.63 3.47 3.21 3.88 0.63", "In 21 (6 O) 3.34 -121 122 120 -129 0.99", "O 110 (In4) 3.35 -2.13 1.07 1.02 -1.10 0.83", "O 174 (In4) 3.41 3.55 3.16 2.85 3.38 0.17", "In 6 (6 O) 3.79 262 -317 -315 -336 0.79", "In 32 (6 O, was 5 O) 3.85 231 194 192 203 0.63", "O 122 (In2Ga) 3.94 4.66 5.00 4.62 5.25 0.42", "O 135 (In3) 3.98 4.21 5.04 4.60 5.36 0.77", "In 55 (6 O, was 5 O) 4.00 258 236 234 248 0.88"]}, "run_times": ["r²SCAN ground state, with core levels and field gradients, in VASP, 2 runs (177 atoms): 610 to 693 s each on 16 vCPUs (AMD EPYC).", "LAK ground state, with core levels and field gradients, in VASP (177 atoms): 833 s on 16 vCPUs (AMD EPYC).", "HSE06 ground state, with core levels and field gradients, in VASP (177 atoms): 3,103 s on 16 vCPUs (AMD EPYC)."]}